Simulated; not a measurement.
{"formula": "DyPdIn", "space_group": "P-62m", "property": "surface energy and work function", "of": {"face": "(1 0 -1 0)", "termination": "half a plane of DyPdIn, with In at 1.73 Å beneath it as cut"}, "method": {"name": "r²SCAN on a slab", "program": "our DFT code", "known_error": "In our r²SCAN tests, work functions were 0.2 eV too low on average and up to 0.7 (37 faces of 16 crystals), and five elements' mean surface energies within 21% of measurement; compounds' are untested."}, "notes": ["The surface stress is rough: in our test on one face of a metal, it went from 0.8 to 1.9 N/m with the mesh and the thickness.", "The cut leaves half of one plane on each side, and a face that ends in a whole plane can have very different values.", "The slab is bare and stoichiometric. A learned potential (PET-OMat) chose its cut and starting positions, from which r²SCAN relaxed it. A reconstruction may have been missed, and no other thickness was tried.", "The remaining notes are on the crystal's structure and ground state.", "Dy is calculated as trivalent, with its 4f electrons held in the core, so their moment and levels are left out. Its PAW file is pslibrary's, regenerated with an added f projector that was set by agreement with VASP."], "caution": "The crystal's structure or ground state is in some doubt; see the notes after the results.", "values": {"surface_energy_J_per_m2": 1.32, "work_function_eV": 3.88, "tensile_surface_stress_averaged_over_directions_N_per_m": 0.9, "outer_atoms_move_out_from_slab_middle_A": {"Pd": -0.27, "In": 0.13, "Dy": -0.34}}, "structure": {"cell": {"a": 7.681, "c": 3.797}, "sites": [["Dy", "3f", 0.4079, 0, 0], ["Pd", "1a", 0, 0, 0], ["Pd", "2d", "1/3", "2/3", 0.5], ["In", "3g", 0.7403, 0, 0.5]], "relaxed_in": "r²SCAN", "starting_structure": "a calculated one from the Open Quantum Materials Database", "slab": {"atoms": 36, "thickness_A": 13.3, "surface_cell": {"a": 3.8, "b": 15.36, "gamma": 90.0}}}, "ground_state": {"method": "r²SCAN", "program": "our DFT code", "energy_above_hull_meV_per_atom": 0, "magnetic_order_without_4f_moments": "none"}, "notes_on_the_results": {"notes": ["The cut breaks 13.7 Dy–In (3.34 Å), 13.7 Dy–Pd (3.00 to 3.13 Å) and 10.3 Pd–In (2.75 to 2.88 Å) bonds per nm², for the two new faces together.", "Another cut of this face gives 1.33 J/m², as the mean of its two sides.", "The remaining notes are on the crystal's structure and ground state.", "Learned potentials relaxed some other structures of this formula and put them higher, and DFT didn't calculate them, so one may still be lower."]}, "run_times": {"this_property": ["The learned potential PET-OMat, first guess at the structure, which DFT may not use (9 atoms): 7 s on 4 vCPUs (AMD EPYC).", "The learned potential PET-OMat, screening and relaxations of candidate slabs, 3 runs (at most 112 atoms): from 43 s (1 face) to 2.4 min (10 faces) on 16 vCPUs, summing to 4.0 min.", "Our DFT code, r²SCAN relaxation in a fixed cell, 5 runs (cell with vacuum): from 27 s (18 atoms, 50 k-points, 4 steps) to 86 s (36 atoms, 25 k-points, 5 steps) on 16 vCPUs (AMD EPYC), summing to 4.6 min.", "Our DFT code, r²SCAN single point, 6 runs: from 56 s (27 atoms, 75 k-points, cell with vacuum) to 80 s (36 atoms, 49 k-points, cell with vacuum) on 16 vCPUs (AMD EPYC), summing to 6.8 min.", "Our DFT code, r²SCAN single point, 3 runs (9 atoms): from 2.6 min (1,200 k-points) to 2.7 min (1,176 k-points) on 4 vCPUs (AMD EPYC), summing to 8.1 min.", "Together these used 4.6 vCPU-hours.", "These runs were for 5 cuts of its faces together."]}}